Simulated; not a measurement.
{"formula": "DyCoGa5", "space_group": "P4/mmm", "property": "surface energy and work function", "of": {"face": "(1 0 0)", "termination": "half a plane of Ga, with DyCoGa2 at 2.09 Å beneath it as cut"}, "method": {"name": "r²SCAN on a slab", "program": "our DFT code", "known_error": "In our r²SCAN tests, work functions were 0.2 eV too low on average and up to 0.7 (37 faces of 16 crystals), and five elements' mean surface energies within 21% of measurement; compounds' are untested."}, "notes": ["The slab has no spin, so any moment that Co would take up at the face is left out.", "The surface stress is rough: in our test on one face of a metal, it went from 0.8 to 1.9 N/m with the mesh and the thickness.", "The cut leaves half of one plane on each side, and a face that ends in a whole plane can have very different values.", "The cut breaks 24.8 Ga–Ga (2.54 to 2.96 Å), 14.2 Dy–Ga (2.95 to 2.96 Å) and 7.1 Co–Ga (2.44 Å) bonds per nm², for the two new faces together.", "The slab is bare and stoichiometric. A learned potential (PET-OMat) chose its cut and starting positions, from which r²SCAN relaxed it. A reconstruction may have been missed, and no other thickness was tried.", "The remaining notes are on the crystal's structure and ground state.", "Dy is calculated as trivalent, with its 4f electrons held in the core, so their moment and levels are left out. Its PAW file is pslibrary's, regenerated with an added f projector that was set by agreement with VASP."], "structure": {"cell": {"a": 4.177, "c": 6.746}, "sites": [["Dy", "1a", 0, 0, 0], ["Co", "1b", 0, 0, 0.5], ["Ga", "1c", 0.5, 0.5, 0], ["Ga", "4i", 0, 0.5, 0.3117]], "relaxed_in": "r²SCAN", "starting_structure": "a calculated one from the Materials Project", "slab": {"atoms": 56, "thickness_A": 16.7, "surface_cell": {"a": 4.18, "b": 13.49, "gamma": 90.0}}}, "values": {"surface_energy_J_per_m2": 1.42, "work_function_eV": 4.38, "tensile_surface_stress_averaged_over_directions_N_per_m": 1.7, "outer_atoms_move_out_from_slab_middle_A": {"Ga": -0.02}}, "ground_state": {"method": "r²SCAN", "program": "our DFT code", "energy_above_hull_meV_per_atom": 0, "magnetic_order_without_4f_moments": "none"}, "notes_on_the_results": {"notes": ["Another cut of this face gives 1.32 J/m², as the mean of its two sides."]}, "run_times": {"this_property": ["The learned potential PET-OMat, first guess at the structure, which DFT may not use (7 atoms): 11 s on 4 vCPUs (AMD EPYC).", "The learned potential PET-OMat, screening and relaxations of candidate slabs, 4 runs (at most 112 atoms): from 32 s (1 face) to 7.9 min (13 faces) on 16 vCPUs, summing to 12 min.", "Our DFT code, r²SCAN relaxation in a fixed cell, 5 runs (cell with vacuum): from 13 s (14 atoms, 81 k-points, 4 steps) to 1.9 min (56 atoms, 27 k-points, 6 steps) on 16 vCPUs (AMD EPYC), summing to 4.9 min.", "Our DFT code, r²SCAN single point, 4 runs: from 25 s (7 atoms, 1,690 k-points) to 54 s (7 atoms, 1,729 k-points) on 4 vCPUs (AMD EPYC), summing to 2.7 min.", "Our DFT code, r²SCAN single point, 6 runs: from 21 s (14 atoms, 1,040 k-points) to 1.9 min (56 atoms, 52 k-points, cell with vacuum) on 16 vCPUs (AMD EPYC), summing to 5.9 min.", "Together these used 6.2 vCPU-hours.", "These runs were for 5 cuts of its faces together."]}}